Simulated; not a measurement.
{"formula": "Sr2LaY", "space_group": "P4mm", "property": "orbital make-up of the electronic states", "method": {"name": "r²SCAN, with Löwdin's projections of the states", "program": "our DFT code", "known_error": "In our tests on 61 crystals, our DFT code and VASP agreed within 0.05 eV on a centre and 1 point on a share nine times in ten, but another choice of orbitals often changes a share by 10 to 60% of itself, and typically moves a centre by 0.1 eV, or by 0.3 for an early metal's d and 0.7 for a metal's p."}, "notes": ["Our DFT code projects the states on free atoms' orbitals, made orthogonal by Löwdin's method, and our own script averages over energy, so counts and shares are approximate.", "A shell's centre is the mean energy of the middle 80% of its filled states, over all its element's atoms, and its marks are the means around their 10% and 90% points. Its count includes its share of the bonds, so a formally empty shell has one too.", "Energies are from the Fermi level, and states are counted down to −12 eV, or −17 for La 5d and Y 4d. A shell may have gaps between its marks, so its centre is a mean and needn't be a level. Weight in a distant band can pull a mark far out, and the centre too.", "Densities of states are of both spins, and are converged to about 5%, except beside narrow peaks and in dips. Those at the Fermi level are averaged over about 0.1 eV, so beside a steep edge they take in its tail.", "The rest of the states lies in shells that aren't named, such as most elements' outer s, or in no orbital, as between the atoms. Most metals' empty p shells aren't projected on, so their neighbours' counts and shares take in part of that weight.", "The empty d shell of Sr is projected on for the shares, and not for the counts.", "The d shells of Sr, La and Y are wide enough to take in part of the neighbours' states, so their weight in the filled states and at the Fermi level can be too high.", "The f shell of La is empty in the free atom, so its count is mixed in from other states, and its weight in the filled states and at the Fermi level depends much on the projection.", "The remaining notes are on the crystal's structure and ground state.", "r²SCAN can give a metal moments that are too large, or that the real one lacks, and can choose the wrong order."], "structure": {"cell": {"a": 3.916, "c": 11.718}, "sites": [["Sr", "1a", 0, 0, 0], ["Sr", "1b", 0.5, 0.5, 0.2942], ["La", "1a", 0, 0, 0.5511], ["Y", "1b", 0.5, 0.5, 0.7512]], "relaxed_in": "r²SCAN", "starting_structure": "a calculated one from the Alexandria database"}, "values": {"filled_shells": {"La 5d": {"electrons_per_atom": 2.5, "centre_eV": -0.75, "lower_mark_eV": -1.6, "upper_mark_eV": -0.2}, "La 4f": {"electrons_per_atom": 0.1, "centre_eV": -0.57, "lower_mark_eV": -1.2, "upper_mark_eV": -0.1}, "Y 4d": {"electrons_per_atom": 1.9, "centre_eV": -0.73, "lower_mark_eV": -1.5, "upper_mark_eV": -0.2}}, "states_at_the_fermi_level_per_eV_per_atom": 0.74, "mean_states_per_eV_per_atom_in_ranges_from_the_fermi_level": {"−1.5 to 0 eV": 1.18, "−0.3 to 0 eV": 1.09, "0 to 0.3 eV": 0.72, "0 to 1.5 eV": 1.66}, "shares_at_the_fermi_level_percent": {"La 5d": 34, "Sr 4d": 29, "Y 4d": 20, "La 4f": 2, "the rest": 15}, "states_at_the_fermi_level_per_eV_per_atom_of_its_element": {"Sr 4d": 0.42, "La 5d": 1.01, "La 4f": 0.049, "Y 4d": 0.6}}, "ground_state": {"method": "r²SCAN", "program": "our DFT code", "energy_above_hull_meV_per_atom": 99, "magnetic_order": "ferromagnetic"}, "notes_on_the_results": {"notes": ["Within 1.5 eV of the Fermi level the density of states, per eV and atom and averaged over about 0.1 eV, is highest (2.92) at the upper end of that range. Within 1.5 eV of the Fermi level it is lowest (0.66) at +0.10 eV."]}, "run_times": {"this_property": ["Our DFT code, r²SCAN single point with density of states, 8 runs (4 atoms, 1,734-point k-mesh for the density of states, spin-polarised): from 32 s (243 k-points) to 2.6 min (980 k-points) on 16 vCPUs, summing to 11 min.", "Of these, the runs added for the analysis of the shells (methods run: r²SCAN) used 84 vCPU-minutes.", "Of these, the runs added for the analysis of the Fermi level (methods run: r²SCAN) used 94 vCPU-minutes.", "A calculation may also rest on runs that weren't added for it."]}}